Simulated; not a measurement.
{"subject": "Segregation of Ca to the coincidence interface of Cu(111) with N-terminated TiN(111)", "series": ["Guests at the coincidence interface of Cu(111) with N-terminated TiN(111), in which the guest changes", "Ca at the interfaces of Cu (fcc), in which the other material or the faces that meet changes"], "method": "Plane-wave PAW r²SCAN, at a cutoff of 510 eV, with no spin–orbit coupling, zero-point energy or entropy. The periodic cell has 147 sites and one guest for every 0.66 nm² of the interface, 8.8 Å from its images. Its size is fixed, and its second interface, whose atoms are held, is 14.0 Å away across the Cu. The learned potential PET-MAD proposed forms at the interface from 19 starts. r²SCAN relaxed 3 of those forms, mostly the likeliest to be lowest. The perfect crystal, in a cell of 108 sites, was searched likewise. The starts had the guest both on sites and in holes, and an atom that it replaces goes to the perfect crystal. A guest beside a vacancy wasn't tried, and a large one may lie lower there. Nor was it tried on the sites of the TiN or inside that, where it may lie lower. Relaxations ran to 0.015 eV/Å, looser than the program's default, on 6 k-points with a Gaussian smearing of 0.25 eV. Each energy is a single point on 36 k-points, at a smearing of 0.15 eV, with a search for lower electronic states, extrapolated to no smearing. In those the program solves a few k-points and interpolates to the rest, which isn't its default, and the search's trials take a coarser mesh. The other cells' meshes are about as dense. The other methods are such single points on r²SCAN's lowest structures, scaled to their own volume of Cu: PBEsol (480 eV, lengths × 0.9964) and RPBE (480 eV, lengths × 1.0269). Neighbours are an element's atoms up to 1.25 times as far as its nearest. A segregation energy is a form's energy less that of the guest's lowest form in the perfect crystal, so a negative one means that the interface binds it. Whether the guest would dissolve or precipitate isn't tested.", "known_errors": "In our tests on 6 cases at interfaces, twice the area moved the lowest segregation energy by 0.04 eV on average (8% of the mean size, and at most 0.11 eV), and the change in the work of separation by 0.07 eV on average (8% of the mean size, and at most 0.18 eV). Harder searches on other potentials found a form over 0.05 eV lower, in the bulk or at the interface, in none of 20 random cases, and on the faces in 4 of 20. None of those tests had a compound wire or SiO2. ", "lab_check": "Too few measurements could be compared to pass or fail our segregation energies at interfaces. Against the only one, a loosely measured enthalpy at Al's interface with Al₂O₃, r²SCAN bound the guest too weakly, by 57% of the measured size.", "clean_interface": {"method": "r²SCAN", "surface_cells_of_wire_and_partner": [4, 3], "angle_between_their_shortest_lattice_vectors_deg": 30.0, "wire_strain_percent": 0, "partner_principal_strains_percent": [-2.4, -2.4], "wire_thickness_A": 14.0, "partner_thickness_A": 8.9, "wire_atoms_in_a_full_layer": 12, "wire_atoms_added_at_the_interface": 0, "wires_outer_layers": [{"atoms": 12, "spacing_from_the_partners_first_layer_A": 1.69}], "pairs_across_the_interface": {"Cu-N": {"shortest_A": 1.9, "within_2.44_A": {"pairs_per_nm2": 31.6, "mean_A": 2.13}}, "Cu-Ti": {"shortest_A": 2.81, "within_3.5_A": {"pairs_per_nm2": 27.1, "mean_A": 3.06}}}, "work_of_separation_J_m2": 2.07, "work_of_parting_one_layer_within_the_wire_J_m2": 3.47, "found_by": "learned potentials' searches over translations and the number of the wire's atoms, with the lowest forms relaxed in r²SCAN. The orientation and termination were chosen, and the interface was kept sharp."}, "doubts": ["Some of these results are doubtful; see the notes after them."], "in_the_perfect_crystal": [{"form": "in place of Cu", "r²SCAN": {"site_without_the_guest": {"neighbours": "12 Cu at a mean 2.53 Å", "Voronoi_volume_A3": 11.4}, "guest_to_neighbours_A": {"Cu": [2.67, 2.67, 2.67, 2.67, 2.67, 2.67, 2.67, 2.67, 2.67, 2.67, 2.67, 2.67]}, "guest_Voronoi_volume_A3": 13.4, "largest_move_of_the_host_A": 0.14, "guest_Bader_charge_e": 1.2}}], "at_the_interface": [{"form": "in place of Cu, 0.7 Å from the plane", "such_places_per_nm2": 13.55, "r²SCAN": {"site_without_the_guest": {"neighbours": "2 N at a mean 2.17 Å, 9 Cu at a mean 2.53 Å and 3 Ti at a mean 3.28 Å", "Voronoi_volume_A3": 10.9}, "guest_off_that_site_A": 0.63, "guest_to_neighbours_A": {"N": [2.24, 2.26, 2.4], "Cu": [2.57, 2.63, 2.65, 2.66, 2.69, 2.74, 2.77, 2.79, 2.86], "Ti": [3.03, 3.14, 3.15]}, "guest_Voronoi_volume_A3": 12.2, "largest_move_of_the_host_A": 0.64, "guest_Bader_charge_e": 1.27, "segregation_energy_eV": -1.96}}, {"form": "in place of Cu, 2.9 Å from the plane (the roomiest site)", "such_places_per_nm2": 4.52, "r²SCAN": {"site_without_the_guest": {"neighbours": "12 Cu at a mean 2.53 Å", "Voronoi_volume_A3": 11.5}, "guest_to_neighbours_A": {"Cu": [2.64, 2.64, 2.64, 2.65, 2.65, 2.65, 2.67, 2.67, 2.67, 2.71, 2.71, 2.71]}, "guest_Voronoi_volume_A3": 13.4, "largest_move_of_the_host_A": 0.18, "guest_Bader_charge_e": 1.2, "segregation_energy_eV": 0.08}}], "lowest_form": {"segregation_energy_eV": {"r²SCAN": -1.96, "PBEsol": -1.89, "RPBE": -2.02}, "agreement": "The methods agree on the sign. In r²SCAN, PBEsol and RPBE the interface binds the guest. They span 0.13 eV, or 6% of the largest."}, "cohesion": {"method": "The cell is parted between its two materials by 13 Å of vacuum, with a dipole correction, and relaxed. The change in the work of separation is the guest's energy on the faces less that in its lowest form at the interface (Rice and Wang's measure), so a positive one strengthens it and a negative one embrittles it. This is ideal brittle parting, with no plasticity, and it matters only as far as the guest gathers there. r²SCAN relaxed 5 of the potential's forms on the faces. The two materials stay joined at the cell's second interface.", "lab_check": "This sort missed its lab check, of the sign of a guest's effect on adhesion. With the guest in the lowest form that counted on either face, r²SCAN (in some cases r²SCAN+rVV10) had the right sign in 12 of 13 cases where it lowers a measured adhesion, and in 6 of 11 where it raises one (3 of 11 before we found values on oxides' faces unsound, and stopped counting them). With the guest kept on the wire's face those were 9 of 13 and 9 of 11. Most of the measurements are loose, and a bare face can be far more reactive than a real one.", "with_the_guest_on_the_face_of_the_wire": {"form": "in place of Cu, 1.3 Å beyond the outermost plane of the face of Cu", "r²SCAN": {"site_without_the_guest": {"neighbours": "9 Cu at a mean 2.52 Å"}, "guest_off_that_site_A": 1.29, "guest_to_neighbours_A": {"Cu": [2.89, 2.89, 2.89, 2.89, 2.89, 2.89, 3.58, 3.58, 3.58]}, "largest_move_of_the_host_A": 0.06, "guest_Bader_charge_e": 1.38, "change_in_work_function_eV": -1.39, "segregation_energy_eV": -2.43}, "change_in_work_of_separation_eV_per_guest": {"r²SCAN": -0.48, "PBEsol": -0.48, "RPBE": 0.13}, "at_this_coverage": {"r²SCAN": {"J_m2": -0.12, "percent_of_the_clean_work": -5.6}}, "agreement": "The methods disagree on the sign. In r²SCAN and PBEsol it lowers the work of this parting, which isn't the easiest. In RPBE it raises the work of this parting, which isn't the easiest. They span 0.61 eV, or 127% of the largest."}, "with_the_guest_on_the_face_of_the_other_material": {"form": "added, 1.6 Å beyond the outermost plane of the face of TiN", "r²SCAN": {"guest_to_neighbours_A": {"N": [2.26, 2.26, 2.26], "Ti": [3.07, 3.07, 3.07]}, "largest_move_of_the_host_A": 0.14, "guest_Bader_charge_e": 1.55, "change_in_work_function_eV": -4.39, "segregation_energy_eV": -5.84}, "change_in_work_of_separation_eV_per_guest": {"r²SCAN": -3.89, "PBEsol": -4.01, "RPBE": -2.65}, "at_this_coverage": {"r²SCAN": {"J_m2": -0.94, "percent_of_the_clean_work": -45.3}}, "agreement": "The methods agree on the sign. In r²SCAN, PBEsol and RPBE it lowers the work of separation of the interface. They span 1.36 eV, or 34% of the largest."}}, "structure": {"about": "The lowest form at the interface, relaxed in r²SCAN, in Å, from the guest outwards. The interface is normal to z.", "cell": [[7.585, 4.379, 0.0], [-7.585, 4.379, 0.0], [0.0, 0.0, 22.909]], "atoms": "Ca 0.00 0.00 0.00; N 0.67 -1.47 1.55; N 0.67 1.50 1.55; N -1.86 0.01 1.52; Cu -2.55 0.01 -0.32; Cu 1.35 -2.25 -0.22; Cu 1.39 2.24 -0.22; Cu -1.27 2.31 -0.30; Cu -1.27 -2.35 -0.31; Cu -1.13 0.77 -2.37; Cu 2.75 0.01 -0.32; Cu 0.17 -1.51 -2.34; Cu 1.49 0.75 -2.33; Ti 1.50 0.02 2.63; Ti -1.04 -1.46 2.58; Ti -1.04 1.49 2.57; N 3.15 0.01 1.57; Cu -2.33 -1.44 -2.30; Cu 0.18 2.88 -2.28; N -1.89 -2.90 1.51; N -1.88 2.93 1.50; Cu 2.66 -1.44 -2.30; N -0.22 0.02 3.88; Ti 1.49 -2.90 2.58; Ti 1.48 2.93 2.58; Cu -3.72 -2.17 -0.23; Cu -3.76 2.17 -0.27; Ti -3.55 0.02 2.53; Cu -3.64 0.75 -2.31; Cu -2.40 2.94 -2.29; Cu -1.07 -3.70 -2.30; Cu -1.00 -0.72 -4.36; Cu 0.27 1.46 -4.36; Cu 1.52 -0.72 -4.36; Cu 4.03 0.76 -2.26; N 2.32 -1.45 3.89; N 2.32 1.48 3.89; N -0.22 -2.91 3.88; N -0.22 2.94 3.88; N -4.42 -1.45 1.51; N -4.41 1.47 1.50; N -2.74 -1.44 3.87; Cu -4.96 0.00 -0.02; Ti 4.01 -1.45 2.53; N -2.74 1.48 3.87; Ti 4.01 1.48 2.54; Cu 5.15 -0.02 -0.03; Cu -2.29 1.48 -4.39; Cu 0.27 -2.94 -4.37; Ti 0.61 -1.44 5.12; Ti 0.61 1.47 5.11; Cu 2.82 1.48 -4.34; Ti -1.90 0.02 5.10; Cu -4.87 -1.43 -2.24; Cu -3.53 -0.72 -4.35; Cu -2.25 -2.91 -4.35; Cu -1.00 3.64 -4.35; Cu 4.04 -0.71 -4.35; Ti 3.15 0.02 5.11; Ti -1.91 -2.90 5.10; Ti -1.91 2.94 5.10; N 4.84 0.02 3.87; Cu 0.34 0.01 -6.41; N 1.45 0.02 6.33; N -5.26 0.02 3.88; Cu -6.12 0.72 -2.25; N -1.08 -1.44 6.33; N -1.08 1.48 6.33; Cu -4.81 1.47 -4.35; Cu -2.19 0.01 -6.41; Cu -0.92 -2.18 -6.40; Cu -0.92 2.20 -6.40; Ti -4.43 -1.45 5.10; Ti -4.43 1.48 5.10; Cu 1.61 2.20 -6.39; Cu 1.60 -2.18 -6.40; Cu 2.87 0.02 -6.40; Ti 6.54 0.02 2.52; N 1.45 -2.90 6.33; N -6.94 0.02 1.57; N 1.45 2.94 6.33; N -3.61 0.02 6.32; Cu -7.44 -0.02 -0.29; Cu -6.05 -0.73 -4.32; Cu -3.44 -2.18 -6.40; N 3.98 -1.44 6.33; Cu -3.46 2.21 -6.42; N 3.98 1.48 6.33; Ti -0.25 0.02 7.64; Cu -4.72 0.01 -6.39; Ti 2.27 -1.44 7.64; Ti 2.27 1.49 7.64; Ti -0.26 -2.89 7.64; Ti -0.26 2.94 7.64; Ti -2.79 -1.44 7.64; Ti -2.79 1.49 7.64; Cu 5.40 0.01 -6.40; Cu -0.84 0.75 -8.45; Cu 0.42 -1.45 -8.44; Ti -6.97 0.02 5.10; Cu 1.68 0.75 -8.46; N -1.94 0.02 8.59; Cu -2.11 -1.45 -8.45; N 0.59 1.48 8.72; N 0.59 -1.44 8.73; Cu 0.42 2.92 -8.45; Ti 4.81 0.02 7.64; Cu 2.94 -1.45 -8.46; N 6.51 0.02 6.33; N 3.12 0.02 8.59; Cu -3.38 0.75 -8.46; Cu -2.11 2.93 -8.44; Cu -0.84 -3.63 -8.45; Ti -5.31 0.02 7.64; N -1.94 -2.90 8.72; N -1.94 2.94 8.73; Cu 4.22 0.74 -8.45; Cu -7.24 0.00 -6.41; Cu -4.63 -1.45 -8.43; N -4.47 1.48 8.72; N -4.47 -1.44 8.73; Cu -5.89 0.74 -8.45; Cu 0.56 0.02 10.33; Cu -0.75 -0.73 -10.49; Cu -0.67 -2.19 10.33; Cu -0.66 2.23 10.33; Cu 0.51 1.47 -10.54; Cu -1.94 0.02 10.48; Cu 1.75 -0.71 -10.50; Cu 1.87 -2.15 10.33; Cu 1.86 2.19 10.33; Cu -2.02 1.49 -10.49; Cu 0.51 -2.89 -10.49; Cu 3.12 0.02 10.48; Cu 3.04 1.49 -10.49; Cu -3.19 -2.15 10.33; Cu -3.30 -0.71 -10.50; Cu -3.19 2.19 10.33; N -7.00 0.02 8.59; Cu -2.02 -2.90 -10.54; Cu -0.77 3.67 -10.50; Cu -4.49 0.02 10.33; Cu 4.30 -0.73 -10.48; Cu -4.55 1.48 -10.54; Cu 5.62 0.02 10.33; Cu -5.81 -0.72 -10.48; Cu -7.00 0.02 10.48"}, "notes_on_the_results": {"doubts": ["A form that counts at the interface moves three or more of the host's atoms by over 0.6 Å in this narrow cell, so its energy may depend on the coverage. ", "In its lowest form at the interface the two sides have sheared by 0.5 Å, which one atom couldn't do to a wide interface, so its energy depends on the cell's coverage."]}, "run_times": ["relaxations with the learned potential PET-MAD, which propose the guest's sites, 3 runs (108 to 147 atoms): 152 to 815 s each on 16 vCPUs (AMD EPYC).", "r²SCAN relaxation, 10 runs (108 to 147 atoms): 95 to 3,133 s each on 8 vCPUs (AMD EPYC, AMD EPYC 9755, Intel Xeon).", "r²SCAN single point, with a search for lower electronic states, in the DFT code (108 atoms): 36 s on one H200.", "r²SCAN single point, with a search for lower electronic states, in the DFT code, 6 runs (108 to 148 atoms): 655 to 2,251 s each on 16 vCPUs (AMD EPYC, Intel Xeon, Intel Xeon 6975P-C).", "PBEsol stresses of the perfect crystal, for its lattice, in the DFT code (1 atoms): 4 s on 16 vCPUs (AMD EPYC).", "PBEsol single point, with a search for lower electronic states, in the DFT code, 5 runs (108 to 148 atoms): 558 to 1,229 s each on 16 vCPUs (AMD EPYC, Intel Xeon).", "PBEsol single point, with a search for lower electronic states, in the DFT code, 2 runs (108 to 147 atoms): 22 to 31 s each on one H200.", "RPBE stresses of the perfect crystal, for its lattice, in the DFT code (1 atoms): 5 s on 16 vCPUs (AMD EPYC).", "RPBE single point, with a search for lower electronic states, in the DFT code, 5 runs (108 to 148 atoms): 455 to 3,220 s each on 16 vCPUs (AMD EPYC, Intel Xeon, Intel Xeon 6975P-C).", "RPBE single point, with a search for lower electronic states, in the DFT code (108 atoms): 30 s on one H100.", "r²SCAN single point, with a search for lower electronic states, in the DFT code, 2 runs (147 atoms): 46 to 67 s each on one H100.", "RPBE single point, with a search for lower electronic states, in the DFT code, 2 runs (147 atoms): 29 to 37 s each on one H200.", "r²SCAN relaxation (147 atoms): 27 s on one H100.", "r²SCAN relaxation, 6 runs (147 to 148 atoms): 295 to 536 s each on 16 vCPUs (AMD EPYC, Intel Xeon).", "PBEsol single point, with a search for lower electronic states, in the DFT code (147 atoms): 39 s on one H100."]}